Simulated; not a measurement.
{"formula": "ZnSnAs2", "space_group": "I-42d", "property": "sound speeds, the Debye temperature, and rough estimates of the thermal conductivity", "method": {"name": "Christoffel's equation for sound, starting from the crystal as relaxed in PBE", "program": "dft", "run_in": "PBE", "by_quantity": ["Debye temperature, longitudinal speed of sound, transverse speed of sound: PBE, from the elastic constants"], "in_general": "The elastic constants, from strained cells in the ground state's own method, give the speeds and the Debye temperature. Cahill's model gives the conductivity of a glass, and Slack's formula a rough one for the crystal, with no scattering calculated and the anharmonicity guessed from Poisson's ratio. In our test on 51 measured crystals, with r²SCAN's elastic constants, Slack's was typically off by a factor of 2.6, either way. The ground state's own program gives the stresses. Our own scripts fit the elastic constants to them, and apply the published formulas."}, "structure": {"cell": {"a": 5.938, "c": 11.919}, "sites": [["Zn", "4a", 0, 0, 0], ["Sn", "4b", 0, 0, 0.5], ["As", "8d", 0.2262, 0.25, 0.125]], "relaxed_in": "PBE", "starting_structure": "a measured one from the Crystallography Open Database"}, "values": {"longitudinal_sound_speed_of_a_polycrystal_in_km/s": 4.22, "shear_sound_speed_of_a_polycrystal_in_km/s": 2.41, "Debye_mean_of_the_sound_speeds_in_km/s": 2.65, "highest_sound_speed_in_any_direction_in_km/s": 4.49, "lowest_sound_speed_in_any_direction_in_km/s": 1.95, "acoustic_impedance_of_a_polycrystal_in_MRayl": 22.3, "Debye_temperature_from_the_elastic_constants_in_K": 265, "least_lattice_thermal_conductivity_at_300_K_by_Cahill's_model_in_W/(m_K)": 0.54, "lattice_thermal_conductivity_at_300_K_by_Slack's_formula_in_W/(m_K)": null}, "notes_on_the_results": {"notes": ["Sound, from the elastic constants by the DFT code's PBE: in a polycrystal 4.22 km/s lengthwise and 2.41 in shear, from a bulk modulus of 53.1 GPa, a shear modulus of 30.5 GPa and a density of 5.28 g/cm³. Its acoustic impedance is 22.3 MRayl.", "The three waves' speeds in km/s are 3.89, 2.75 and 2.75 along a; 3.94, 2.75 and 2.75 along c. Over all directions they range from 1.95 to 4.49.", "Debye temperature: 265 K, from a mean speed of 2.65 km/s, which is over the single crystal's directions and weights the slowest waves most.", "Cahill's model gives 0.54 W/(m K) at 300 K for the conductivity that its lattice would have as a glass, which is roughly the least that it could have.", "In PBE it is a metal, whose electrons carry and scatter heat, so Slack's estimate is left out."]}, "run_times": {"this_calculation": ["PBE relaxation in a fixed cell for the elastic constants, 4 runs (8 atoms, 12×12×12 k-mesh, 6 steps): 66 s to 6.4 min each on 16 vCPUs, summing to 15 min."]}}